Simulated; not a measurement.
{"film": "amorphous InGaZnO₄ (cooled at 270 K/ps)", "defect": "a proton", "series": "Protons in whole cells of amorphous In–Ga–Zn oxides, from film to film", "method": "Plane-wave PAW DFT in our DFT code, at the one k-point (¼, ¼, ¼) and at the film's own fixed lattice. r²SCAN found the structures, with the middle of a smooth cutoff at 330 eV in the searches and then at 540 eV. HSE06, DD-PBE0 and HISS are single points at those structures, at 510 eV. DD-PBE0 has 1/ε∞ = 0.279 of exact exchange, by the film's calculated ε∞, and HISS is a double range-separated hybrid. An even number of electrons was relaxed without spin, and then tested for a lower magnetic state in r²SCAN, but not in the hybrids. \"HSE06, relaxed\" has each structure converged again in HSE06. The search alone was at the k-point (½, ½, ½). A site is named by the metals about its O in the perfect film. The proton was relaxed from three starts on every O, and from more on the lower ones, with no anneal of the film. The hydride was relaxed in holes throughout the cell, and again about the lowest. A minimum or a hop wasn't kept if its atoms that move over 0.5 Å are 20 or more, and form a chain across the cell, and so join their own images. A glass can relax for good when it's disturbed. So at low or limiting minima the defect was undone and the film relaxed, and any gain of over 0.05 eV was added back there, and at each minimum that is nearer to that film than to the first. That test can miss a gain, so a low site may still owe some of its depth to one. It can also find a gain that a form hadn't taken, which puts that form too high. At −1, H was also searched throughout the cell as a hydroxyl beside two electrons that metals trap, mostly by drawing two metals together as the O between them made way. That search was at (¼, ¼, ¼), and passed over any form whose undoing left the glass itself lower. Each such form has its own correction for images. It had no hops, so how fast it arises is unknown. The table's energies are r²SCAN single points at 540 eV on the search's structures. An O's lowest minimum may also be one that the search for hops came upon, and the low sites were searched hardest. The cell's lowest were relaxed again at 540 eV. A linear fit of ours, of the hybrids' energies to interatomic distances, then picked any further minima of charge +1 that a hybrid might put under the lowest, and up to three of those were converged too. One was passed over if it lay in another relaxed film, or if its own or a neighbour's undoing showed a gain in r²SCAN, or by that fit one of over half its depth in a hybrid. No value is the fit's. A formation energy has the Fermi level at the same method's conduction edge, with the atoms at rest, counts O from ½O₂ and H from ½H₂, and has Kumagai and Oba's correction for a charge's images, as the mean over the cell's converged structures at that charge. The level is the Fermi level at which the lowest forms that were found at the two charges tie, wherever they lie in the cell. It's counted from that edge, so one in the gap is negative. Lengths, charges and harmonic wavenumbers are r²SCAN's. In, Ga and Zn count as bonded to O within 2.65, 2.35 and 2.5 Å, and to H within 2.45, 2.2 and 2.25. A bond to O is broken or made if it passes that by 0.15 Å on both sides.", "film's_making": "The film is modelled by 8 cubic, periodic and stoichiometric cells of 168 atoms, with no surface and no hydrogen of their own. A learned potential cooled each from a melt, at 270 K/ps from 1,900 to 700 K, at no pressure. r²SCAN relaxed the cells to zero pressure, though a cube keeps a shear stress of about 1 GPa, and aged them: it put a vacancy (neutral, and +2) or a proton at each O, or a hydride beside each metal atom, relaxed, undid that and relaxed again, and kept any form that was over 0.04 eV lower with no O–O or metal–metal bond. A wider search can still find lower ones. A sputtered or ALD film isn't made so, and its structure may differ.", "known_errors": "In six cells of different compositions, r²SCAN's search for the proton went on with more starts at every O and about 70% more hops, which lowered the lowest site in one, by 0.06 eV. An anneal by a learned potential, of 32 ps at up to 900 K, then led to a deeper site in two, by 0.12 and 0.18 eV (9 and 15% of the long-range barrier), or in all six, by up to 0.5, if changes that span the cell count. None of those cells was of lowered density. Some of a site's depth in a hybrid may be a gain of the film's that r²SCAN lacks. The remaining tests were of defects at single sites in such films. Forms in five compositions were relaxed again in cells eight times as large, in r²SCAN at the lower cutoff and with no new search. Some bare vacancies then gave their electrons to the band, and fell by 0.4 to 1.5 eV (30% of r²SCAN's gap or more), so the small cell can hold forms that a film wouldn't. They were all three neutral ones whose filled level lay within 0.3 eV of the conduction edge, three of 13 from there to 0.7, and seven of nine at +1 within 0.6, but none of 13 deeper forms. With electrons kept at the defect, 39 levels moved by 0.05 eV (root mean square; 4% of that gap), and 81 formation energies by 0.06, but 20 others, in which more than five atoms move over 0.5 Å, by 0.18 (15%). At the same structures, 16 r²SCAN levels differed in VASP by 0.04 eV, and 40 formation energies by 0.07 (root mean squares; 3 and 5% of the gap). From each method's conduction edge, 29 levels lay on average 0.57 eV higher in r²SCAN than in the RPA with G₀W₀'s edge, and 0.40 higher in HSE06 (19 and 14% of G₀W₀'s gap). DD-PBE0's and HISS's differed from the RPA's by 2 and 5% of it (root mean squares), though their gaps are 17% wider. Those tests were made before the hydroxyl was searched at −1. With about twice the starts its energy stayed within 0.05 eV at 17 of 24 sites, fell at six, by up to 0.3 eV (about 25% of r²SCAN's gap), and rose at one, by 0.4. A site then also starts from the whole cell's other minima, which lowered about one in eight, by a median of 0.3 eV and up to 1.2. Others may be missed by as much. In cells eight times as large, 20 forms with two electrons trapped beside one H were relaxed again too. Five of the nine whose filled level lay over r²SCAN's conduction edge or within 0.3 eV of it gave them to the band, but none of 11 deeper ones. With their electrons kept, their levels moved by 0.05 eV (root mean square; 3% of r²SCAN's gap). With the hydroxyl, 13 r²SCAN levels differed in VASP by 0.02 eV (2% of the gap), and 11 lay on average 0.57 eV over the RPA's, HSE06's 0.36 over, DD-PBE0's 0.04 under and HISS's 0.06 over (19, 12, 1 and 2% of G₀W₀'s gap). The correction for images puts its whole charge at the H, which by a model of two point charges lowers its level by about 0.02 eV.", "lab_check": "We found no measured thermodynamic level or formation energy of this defect in an amorphous film, so those and their trends with composition are unchecked. r²SCAN and HSE06 make H a shallow donor in crystalline ZnO, In₂O₃ and β-Ga₂O₃, as H or muonium is observed to be, while DD-PBE0 and HISS put its (+1/−1) level 0.3 eV under β-Ga₂O₃'s conduction edge. In dense amorphous InGaZnO₄ each method makes the lowest H⁺ stabler than the lowest H⁻ up to the conduction edge, in all eight cells, and in HSE06 no neutral atom was stable at any of 58 sites, as measured carriers and muons imply. A hydroxyl beside two trapped electrons, which was searched after that check, is stabler than the cell's lowest H⁺ at the edge in one of them in DD-PBE0 and HISS, and in none in r²SCAN or HSE06. With no bar set, H⁻'s filled level there (at the 50 or so sites where it stood out from the valence band) was on average 27% shallower in HSE06 than a measured state that grows with H but may be OH's, and 3 to 6% deeper in HISS and DD-PBE0. Five of hydrogen's harmonic wavenumbers in crystalline ZnO and In₂O₃ were 5.3% from measured ones in r²SCAN (root mean square, with the stretches' anharmonicity taken out), which just misses our bar of 5%. HSE06's gap of amorphous InGaZnO₄ is 21% under measured ones, and DD-PBE0's and HISS's are 8 to 9% over.", "cell": {"name": "cell 1", "atoms": "In24 Ga24 Zn24 O96", "side_Å": 13.06, "film's_density_g/cm³": 5.75, "defects_per_cm³": "4e+20"}, "table_in_r²SCAN": {"columns": "the O and its metals; and at its lowest minimum, H's distances to that O and to the next in Å, the furthest move of an atom of the film in Å, and the energy. Energies are in eV, over the table's lowest.", "rows": ["72 In2GaZn 0.975 2.54 0.8 0.87", "73 InZn3 0.977 2.18 1.0 1.41", "74 InGa2 0.969 2.62 1.4 0.48", "75 InGa2 0.991 1.69 0.5 0.63", "76 In3Ga 0.988 1.81 1.1 0.94", "77 Ga2Zn 1.017 1.53 0.4 0.12", "78 GaZn2 0.980 2.14 0.2 0.56", "79 InGa2Zn 0.974 2.09 0.8 0.75", "80 In2Ga 1.000 1.64 0.7 0.58", "81 In2Ga 1.007 1.60 0.5 0.71", "82 In3Zn 1.006 1.67 0.4 1.10", "83 InZn3 0.998 1.83 0.6 1.03", "84 InGaZn2 0.978 2.03 1.2 0.89", "85 In3Ga 0.972 2.41 0.4 1.24", "86 In2Zn2 0.974 2.29 0.4 1.53", "87 Ga2Zn 0.990 1.99 0.3 1.00", "88 In2Ga 0.984 1.79 0.4 0.56", "89 InGaZn 0.970 2.52 0.4 0.78", "90 In2Zn 1.001 1.57 0.6 0.32", "91 InGa2 0.973 1.86 0.2 0.95", "92 Ga2Zn 0.972 2.60 1.7 0.93", "93 InGaZn 0.974 2.38 0.5 0.68", "94 In2Ga 0.981 2.11 0.4 0.76", "95 InGaZn 0.978 2.34 0.3 1.02", "96 GaZn2 0.988 1.96 0.2 0.54", "97 InZn3 0.982 1.84 1.6 0.98", "98 GaZn3 0.978 2.33 1.5 0.57", "99 In2Zn 0.997 1.79 0.3 0.91", "100 InGaZn2 0.972 2.18 0.6 0.68", "101 GaZn2 0.972 2.68 0.5 0.87", "102 GaZn2 1.045 1.51 0.5 0.84", "104 In2GaZn 0.985 1.90 0.8 1.64", "105 In2GaZn 0.977 2.30 1.1 1.31", "106 InGaZn2 1.047 1.45 0.4 0.23", "107 In3Ga 1.033 1.47 0.4 1.22", "108 In2Ga2 0.994 1.88 0.9 1.37", "109 InGaZn 0.979 2.27 0.5 0.85", "110 In2Ga 0.983 1.95 0.4 0.41", "111 In2Zn2 1.022 1.50 0.4 0.68", "112 InGa2 0.974 2.27 1.3 1.19", "113 InGa2Zn 0.973 2.23 0.7 1.42", "114 In2Zn 0.995 1.59 0.7 0.64", "115 In2GaZn 1.025 1.59 1.6 0.82", "116 InGa2Zn 1.008 1.59 0.4 1.33", "117 Ga2Zn 1.004 1.72 0.5 0.65", "118 In2GaZn 1.005 1.65 1.3 1.14", "119 In2Ga2 1.037 1.54 0.5 1.36", "120 In3 0.969 2.27 0.2 0.44", "121 InGaZn2 0.984 1.74 0.4 1.37", "122 In3 0.976 2.11 0.5 0.47", "123 InGa2 1.004 1.60 0.7 1.25", "124 In3 1.002 1.60 0.4 0.69", "125 InGaZn 1.006 1.57 0.5 0.26", "126 In2GaZn 1.006 1.66 0.6 0.61", "127 In3Zn 0.999 1.71 1.1 0.49", "128 In2Ga 0.971 2.62 0.3 0.96", "129 InGaZn 0.974 2.06 1.6 0.15", "130 In2Ga 0.979 2.42 0.5 0.93", "131 Ga3 0.978 2.00 1.1 0.51", "132 InGaZn 0.974 2.01 0.5 0.40", "133 InGa2 0.984 1.89 0.5 1.47", "134 In3Ga 0.978 2.13 0.7 0.72", "135 Ga2Zn 0.980 2.01 0.6 0.98", "136 InGaZn 0.991 1.76 2.0 0.70", "137 InGa2Zn 0.974 2.33 1.1 1.29", "138 InGaZn2 0.973 2.24 0.7 1.12", "139 In2Ga 0.969 2.50 0.5 0.77", "140 Ga2Zn 0.977 2.37 0.5 0.92", "142 InZn3 0.997 1.66 1.5 0.46", "143 InGaZn 1.012 1.56 1.0 0.59", "144 GaZn2 0.971 2.27 0.6 0.55", "145 In3Zn 0.988 1.94 0.4 0.58", "146 InGaZn2 0.968 2.33 0.8 0.64", "147 In3 0.969 2.41 0.5 0.38", "148 InZn3 0.968 2.77 1.1 0.31", "149 InGaZn2 1.020 1.55 0.6 1.53", "150 In3Zn 0.996 1.70 0.6 0.53", "151 InGaZn2 0.981 2.09 0.4 1.35", "152 Ga3 0.984 1.85 1.0 0.32", "153 InGaZn 0.989 1.93 0.3 0.59", "154 In3Ga 0.984 1.74 1.5 1.16", "155 InGaZn 0.981 2.24 0.3 0.67", "156 GaZn3 0.985 1.91 1.2 0.75", "157 GaZn2 1.022 1.57 0.5 0.36", "158 In2Zn 0.978 1.98 0.3 0.46", "159 InGaZn2 0.976 2.17 1.1 1.16", "160 InGa2 1.017 1.53 0.4 1.12", "161 InGaZn 0.979 2.02 0.5 0.58", "162 In2GaZn 0.972 2.35 0.6 2.21", "163 GaZn2 1.027 1.55 0.4 0.56", "164 InGa2Zn 1.027 1.51 1.0 1.28", "165 InGa2 0.970 2.46 0.9 1.88", "166 InGaZn 0.975 1.94 1.2 0.00", "167 InGaZn 1.072 1.41 0.5 0.69"], "mean_eV": 0.84, "standard_deviation_eV": 0.4, "mean_by_metals_eV": {"In3": "0.50 at 4 sites", "InGaZn": "0.57 at 14 sites", "In2Zn": "0.58 at 4 sites", "GaZn2": "0.61 at 7 sites", "In3Zn": "0.68 at 4 sites", "In2Ga": "0.71 at 8 sites", "Ga2Zn": "0.77 at 6 sites", "InZn3": "0.84 at 5 sites", "InGaZn2": "1.00 at 9 sites", "In3Ga": "1.06 at 5 sites", "InGa2": "1.12 at 8 sites", "InGa2Zn": "1.22 at 5 sites", "In2GaZn": "1.23 at 7 sites"}}, "O_on_which_no_minimum_was_kept": {"In2Ga2": 1, "In3Ga": 1}, "cell's_gap_eV": {"r²SCAN": 1.52, "HSE06": 2.63, "DD-PBE0": 3.61, "HISS": 3.57, "HSE06, relaxed": 2.67}, "lowest_at_charge_+1": [{"site": "O 166 (InGaZn)", "its_metals_in_the_perfect_film_(and_how_many_O_each_has)": "Ga at 1.83 Å (4 O), Zn at 1.88 Å (4 O), In at 2.17 Å (6 O)", "hydrogen_is": "a hydroxyl", "hydrogen": [{"nearest_O_Å": 0.975, "next_O_Å": 1.94, "between_those_O_Å": 2.88, "nearest_O's_metals": "Zn at 1.91 Å (4 O), In at 2.19 Å (6 O)", "Bader_charge_e": 0.61}], "H's_wavenumbers_cm⁻¹": [3543, 925, 734], "film's_change": {"furthest_move": "Ga by 1.17 Å", "move_over_0.5_Å": "1 Ga and 2 Zn", "bonds_broken": "1 Ga–O and 2 Zn–O", "bonds_made": "1 Ga–O and 1 Zn–O"}, "atoms_within_3.5_Å_xyz": "H 0.00 0.00 0.00; O -0.57 0.15 -0.78; O 0.98 0.30 1.64; Zn -2.37 0.71 -0.48; Ga 1.10 2.10 1.36; In -0.03 1.85 -2.06; O 1.40 2.58 -0.48; O 1.76 0.79 -2.59; Zn 2.89 0.00 1.51; O -1.78 2.67 -1.05; O 3.36 0.37 -0.23; Zn 0.62 -0.51 3.38", "formation_energy_eV": {"r²SCAN": -1.15, "HSE06": -0.94, "DD-PBE0": -0.54, "HISS": -0.64, "HSE06, relaxed": -0.91}}, {"site": "O 77 (Ga2Zn)", "its_metals_in_the_perfect_film_(and_how_many_O_each_has)": "Ga at 1.85 Å (4 O), Zn at 1.94 Å (4 O), Ga at 2.03 Å (5 O)", "hydrogen_is": "a hydroxyl", "hydrogen": [{"nearest_O_Å": 1.017, "next_O_Å": 1.53, "between_those_O_Å": 2.55, "nearest_O's_metals": "Ga at 1.89 Å (4 O), Zn at 2.01 Å (4 O)", "Bader_charge_e": 0.63}], "H's_wavenumbers_cm⁻¹": [2679, 1237, 1122], "film's_change": {"furthest_move": "O by 0.37 Å", "bonds_broken": "1 Ga–O"}, "atoms_within_3.5_Å_xyz": "H 0.00 0.00 0.00; O -0.31 -0.33 0.91; O 0.46 0.64 -1.31; Ga 1.00 2.17 -0.36; Ga 0.82 -1.72 1.51; Zn -2.20 -0.91 0.55; Zn -1.62 1.65 -1.40; O 1.60 1.72 1.40; Zn 1.77 -0.53 -2.15; O -0.68 2.89 -0.28; Ga 0.68 0.96 2.84; O -2.92 0.30 -0.94; O -2.02 -2.38 -0.68; O 2.42 -2.02 0.62; O 1.12 -0.86 3.13; O -0.28 -3.13 1.40", "formation_energy_eV": {"r²SCAN": -1.02, "HSE06": -0.88, "DD-PBE0": -0.48, "HISS": -0.61, "HSE06, relaxed": -0.85}}], "lowest_H⁻_at_charge_−1,_from_171_starts": [{"hydrogen_is": "H on metal", "hydrogen": [{"nearest_O_Å": 2.787, "its_metals": "Zn at 1.80 Å (3 O), In at 1.83 Å (5 O)", "Bader_charge_e": -0.43}], "H's_wavenumbers_cm⁻¹": [1533, 782, 625], "film's_change": {"furthest_move": "O by 1.47 Å", "move_over_0.5_Å": "1 O", "bonds_broken": "1 Zn–O", "bonds_made": "1 Ga–O"}, "atoms_within_3.5_Å_xyz": "H 0.00 0.00 0.00; Zn -1.09 1.34 -0.50; In 1.80 -0.32 0.17; O 0.28 2.76 -0.26; O -2.74 0.66 0.21; O -0.26 -1.95 -2.08; O 2.13 0.30 -1.96; O 1.99 1.45 1.63; O -1.52 0.82 -2.40; Zn -0.78 -2.81 -0.50; O 1.66 -1.14 2.19; Zn 1.54 2.15 -1.57; O 2.30 -2.19 -0.73; Zn 1.57 -1.57 -2.42; O -2.57 -2.25 -0.01; Ga -1.10 -0.84 -3.17", "formation_energy_eV": {"r²SCAN": 0.62, "HSE06": 0.56, "DD-PBE0": 0.15, "HISS": 0.3, "HSE06, relaxed": 0.52}}, {"hydrogen_is": "H on metal", "hydrogen": [{"nearest_O_Å": 2.601, "its_metals": "Ga at 1.74 Å (4 O), Zn at 1.77 Å (3 O)", "Bader_charge_e": -0.48}], "H's_wavenumbers_cm⁻¹": [1521, 805, 591], "film's_change": {"furthest_move": "O by 1.96 Å", "move_over_0.5_Å": "3 O and 1 Ga", "bonds_broken": "1 Ga–O and 2 Zn–O", "bonds_made": "1 In–O and 2 Zn–O"}, "atoms_within_3.5_Å_xyz": "H 0.00 0.00 0.00; Ga -0.26 -1.52 0.79; Zn 0.09 1.75 -0.25; O -1.70 -1.91 -0.49; O 0.16 -0.92 2.50; O 0.58 2.07 1.61; O 1.39 -2.37 0.16; Zn 2.73 -1.05 -0.29; O -1.18 2.19 -1.61; Ga 0.12 0.81 2.92; O -0.41 -0.84 -2.91; O 2.04 2.15 -0.82; Ga -1.95 -1.47 -2.26; Zn 2.62 1.79 1.15; Zn -0.64 1.05 -3.22; O 2.69 -0.36 -2.15", "formation_energy_eV": {"r²SCAN": 0.72, "HSE06": 0.64, "DD-PBE0": 0.2, "HISS": 0.18, "HSE06, relaxed": 0.6}}], "level_(+1/−1)_with_H⁻_alone_at_−1,_from_the_conduction_edge_eV": {"r²SCAN": 0.88, "HSE06": 0.75, "DD-PBE0": 0.34, "HISS": 0.41, "HSE06, relaxed": 0.72}, "methods_agree_on_its_sign": true, "lowest_hydroxyls_beside_two_trapped_electrons_at_charge_−1,_from_380_starts": [{"hydrogen_is": "a hydroxyl", "hydrogen": [{"nearest_O_Å": 0.991, "next_O_Å": 1.66, "between_those_O_Å": 2.65, "nearest_O's_metals": "Zn at 2.03 Å (4 O), Ga at 2.04 Å (4 O), Zn at 2.08 Å (4 O)", "Bader_charge_e": 0.61}], "trapped_electrons": {"of_the_highest_filled_level": "Ga with 3 O has 18% (and gains 0.67 e), Ga with 4 O has 16% (and gains 0.49 e)", "closest_of_those_metals": "Ga–Ga at 2.50 Å, against 3.24 in the perfect film"}, "H's_wavenumbers_cm⁻¹": [3157, 1098, 1043], "film's_change": {"furthest_move": "O by 1.41 Å", "move_over_0.5_Å": "3 O, 1 Ga and 2 Zn", "bonds_broken": "2 Ga–O and 2 Zn–O", "bonds_made": "3 Zn–O"}, "atoms_within_3.5_Å_xyz": "H 0.00 0.00 0.00; O 0.29 0.33 0.89; O -0.50 -0.49 -1.50; Zn 2.20 -0.49 1.01; Ga -0.44 -0.97 2.28; O -1.80 -1.49 0.93; Ga -2.06 -1.16 -0.88; Zn -0.76 1.41 -1.96; Zn 0.02 2.34 0.97; Zn 1.26 -1.18 -1.95; O 2.58 0.00 -0.89; O 1.17 -2.06 1.63; O -1.30 2.58 -0.38; Ga 2.41 1.83 -1.24; O 1.01 1.95 -2.43; O 2.01 2.58 0.44", "formation_energy_eV": {"r²SCAN": 0.33, "HSE06": 0.22, "DD-PBE0": -0.2, "HISS": -0.1, "HSE06, relaxed": 0.18}}, {"hydrogen_is": "a hydroxyl", "hydrogen": [{"nearest_O_Å": 0.972, "next_O_Å": 2.26, "between_those_O_Å": 3.05, "nearest_O's_metals": "Zn at 1.91 Å (4 O), In at 2.18 Å (6 O)", "Bader_charge_e": 0.62}], "trapped_electrons": {"of_the_highest_filled_level": "Ga with 3 O has 20% (and gains 0.68 e), In with 5 O has 13% (and gains 0.48 e)", "closest_of_those_metals": "Ga–In at 2.60 Å, against 3.15 in the perfect film"}, "H's_wavenumbers_cm⁻¹": [3624, 914, 504], "film's_change": {"furthest_move": "O by 2.76 Å", "move_over_0.5_Å": "2 O, 2 Zn and 1 Ga", "bonds_broken": "1 In–O, 3 Ga–O and 2 Zn–O", "bonds_made": "2 In–O, 1 Ga–O and 2 Zn–O"}, "atoms_within_3.5_Å_xyz": "H 0.00 0.00 0.00; O -0.62 0.35 -0.66; O 0.86 0.66 1.98; O 1.83 -1.49 0.42; Zn -2.40 0.94 -0.30; In 0.05 2.08 -1.81; O 1.82 0.95 -2.23; Zn 2.58 -0.28 1.58; Ga 1.12 2.38 1.61; O 1.51 2.77 -0.22; Zn 0.86 -2.78 1.47; O -0.65 -3.26 0.24; O -1.76 2.90 -0.82", "formation_energy_eV": {"r²SCAN": 0.42, "HSE06": 0.3, "DD-PBE0": -0.07, "HISS": 0.13, "HSE06, relaxed": 0.26}, "notes": ["The film doesn't go back once this form is undone, but in r²SCAN stays 3.02 eV over where it began, which could hide a gain of its own."]}, {"hydrogen_is": "a hydroxyl", "hydrogen": [{"nearest_O_Å": 0.987, "next_O_Å": 1.85, "between_those_O_Å": 2.8, "nearest_O's_metals": "Zn at 2.00 Å (4 O), In at 2.16 Å (6 O), In at 2.52 Å (6 O)", "Bader_charge_e": 0.61}], "trapped_electrons": {"of_the_highest_filled_level": "In with 3 O has 27% (and gains 0.81 e), In with 5 O has 14% (and gains 0.32 e)", "closest_of_those_metals": "In–In at 3.08 Å, against 5.25 in the perfect film"}, "H's_wavenumbers_cm⁻¹": [3290, 1080, 886], "film's_change": {"furthest_move": "In by 1.45 Å", "move_over_0.5_Å": "2 In, 3 O and 1 Zn", "bonds_broken": "4 In–O, 2 Ga–O and 1 Zn–O", "bonds_made": "2 In–O and 3 Zn–O"}, "atoms_within_3.5_Å_xyz": "H 0.00 0.00 0.00; O 0.38 -0.54 0.73; O -1.08 1.14 -0.98; O -1.17 -1.57 -1.65; O 1.56 2.07 -0.09; Zn 2.08 -1.51 0.33; In -0.86 -0.27 2.48; In -2.63 -0.31 -0.67; O -0.32 1.76 2.08; In 1.84 1.22 1.81; In -0.45 2.86 0.17; In 0.38 1.26 -2.65; Ga -0.15 -2.91 -1.01; O 2.19 0.18 -2.21; O -2.76 -0.54 1.49; O 1.61 -2.60 -1.18; O 3.31 -0.10 0.95", "formation_energy_eV": {"r²SCAN": 0.45, "HSE06": 0.23, "DD-PBE0": -0.15, "HISS": -0.01, "HSE06, relaxed": 0.21}}], "that_level_with_the_lower_of_H⁻_and_a_hydroxyl_beside_two_trapped_electrons_eV": {"r²SCAN": 0.74, "HSE06": 0.58, "DD-PBE0": 0.17, "HISS": 0.27, "HSE06, relaxed": 0.55}, "methods_agree_on_that_one's_sign": true, "notes": ["The defect was undone at 91 minima of charge +1, and gains of up to 0.41 eV were added back at 3 of all 357."], "run_times": ["rough r²SCAN relaxations of a search, in our DFT code, 155 runs (168 to 169 atoms): 159 to 3,088 s each on 4 vCPUs (AMD EPYC, Intel Xeon).", "r²SCAN single points at the search's sites, with the search for lower states, in our DFT code, 4 runs (169 atoms): 98 to 110 s each on one H200.", "rough r²SCAN relaxations of a search, in our DFT code, 15 runs (169 atoms): 11 to 53 s each on one H200.", "rough r²SCAN relaxations of a search, in our DFT code, 8 runs (169 atoms): 10 to 36 s each on one H100.", "r²SCAN relaxation and single point, in our DFT code, 6 runs (169 atoms): 14 to 19 s each on one H200.", "single points in HSE06, DD-PBE0, HISS, with the search for lower states, in our DFT code, 14 runs (169 atoms): 39 to 65 s each on one H100.", "HSE06 relaxation and single point, in our DFT code, 5 runs (168 to 169 atoms): 23 to 29 s each on one H200.", "HSE06 relaxation and single point, in our DFT code, 5 runs (169 atoms): 21 to 32 s each on one H100.", "r²SCAN relaxation and single point, in our DFT code (168 atoms): 14 s on one H100.", "single points in HSE06, DD-PBE0, HISS, with the search for lower states, in our DFT code, 14 runs (168 to 169 atoms): 38 to 58 s each on one H200.", "rough r²SCAN relaxations of a search, in our DFT code (168 atoms): 43 s on 8 vCPUs (AMD EPYC).", "single points in r²SCAN, HSE06, DD-PBE0, HISS, with the search for lower states, in our DFT code (168 atoms): 129 s on one H100.", "single points in HSE06, with the search for lower states, in our DFT code (168 atoms): 36 s on one H200.", "the whole cell's rough r²SCAN force constants, by finite differences, in our DFT code, 13 runs (169 atoms): 125 to 165 s each on one H200.", "the whole cell's rough r²SCAN force constants, by finite differences, in our DFT code, 9 runs (169 atoms): 135 to 202 s each on one H100.", "r²SCAN saddle search and single point, in our DFT code, 11 runs (169 atoms): 14 to 24 s each on one H200.", "HSE06 saddle search and single point, in our DFT code, 6 runs (169 atoms): 28 to 41 s each on one H200.", "HSE06 saddle search and single point, in our DFT code, 12 runs (169 atoms): 26 to 46 s each on one H100.", "r²SCAN saddle search and single point, in our DFT code (169 atoms): 16 s on one H100.", "the molecule H₂ in each method, in our DFT code (2 atoms): 52 s on one H200.", "r²SCAN saddle search and single point, in our DFT code, 6 runs (169 atoms): 209 to 338 s each on 8 vCPUs (AMD EPYC, Intel Xeon).", "r²SCAN force constants by finite differences, in our DFT code, 5 runs (169 atoms): 12 to 17 s each on one H200.", "r²SCAN force constants by finite differences, in our DFT code (169 atoms): 14 s on one H100.", "r²SCAN relaxation and single point, in our DFT code, 6 runs (168 to 169 atoms): 200 to 652 s each on 8 vCPUs (AMD EPYC, Intel Xeon).", "r²SCAN force constants by finite differences, in our DFT code, 3 runs (169 atoms): 771 to 1,300 s each on 8 vCPUs (Intel Xeon)."]}